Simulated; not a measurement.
{"formula": "Na5BiSe4", "space_group": "Immm", "property": "refractive index and optical absorption", "method": {"name": "r²SCAN with spin–orbit coupling, by independent particles, with the shift that would give HSE06's gap without the coupling, and without excitons, local fields or phonons", "program": "dft", "known_error": "In our tests it missed 15 measured gaps of compounds of Tl, Pb or Bi by 0.4 eV on average, mostly too low, and eight refractive indices were 4% too high."}, "notes": ["Each transition is smeared by 0.1 eV, which limits how well an onset is placed.", "The remaining notes are on the crystal's structure and ground state.", "Without spin–orbit coupling, the gap in r²SCAN+rVV10 of a compound of Pb, Bi or Po can be far wider than the real one, as it is in PbTe and Bi₂Te₃.", "With spin–orbit coupling a gap in r²SCAN+rVV10 is usually too narrow, so it needn't be nearer the real one than the gap without."], "caution": "Some of these results are doubtful; see the notes after them.", "structure": {"cell": {"a": 4.394, "b": 7.91, "c": 15.745}, "sites": [["Na", "2a", 0, 0, 0], ["Na", "8l", 0, 0.2276, 0.3243], ["Bi", "2d", 0.5, 0, 0.5], ["Se", "4h", 0, 0.2562, 0.5], ["Se", "4j", 0.5, 0, 0.3052]], "relaxed_in": "r²SCAN+rVV10", "starting_structure": "a calculated one from the Alexandria database"}, "values": {"refractive_index_at_long_wavelengths": 2.56, "electronic_permittivity": 6.53, "refractive_index_at_589_nm": 3.16, "refractive_index_at_589_nm_by_polarisation": {"along a": 3.41, "along b": 2.93, "along c": 3.14}, "birefringence_at_long_wavelengths": 0.103, "birefringence_at_589_nm": 0.478, "abbe_number": null, "onset_of_direct_absorption_at_1_per_μm_eV": 1.74, "onset_above_band_gap_eV": 0.21, "onset_of_direct_absorption_at_10_per_μm_eV": 2.26, "direct_absorption_at_589_nm_per_μm": 6.4, "efficiency_of_an_ideal_solar_cell_0.5_μm_thick_by_direct_absorption_percent": 23.9}, "ground_state": {"method": "r²SCAN+rVV10", "program": "dft", "energy_above_hull_meV_per_atom": 67, "magnetic_order": "none"}, "notes_on_the_results": {"notes": ["Every transition is moved up by 0.28 eV, which without the coupling would make the least direct gap 2.11 eV, as in HSE06. The coupling narrows r²SCAN's least direct gap by 0.37 eV, to 1.46 eV, which the shift makes 1.74 eV. It narrows r²SCAN's band gap by 0.35 eV, and the same change turns the 1.88 eV in HSE06 into 1.53 eV.", "Some polarisation reaches 1 per μm at 1.74 eV, and at 1.94 eV all of them do, a spread of 0.21 eV. By axis, it is first reached at 1.74 eV along a, 1.74 eV along b and 1.94 eV along c.", "Up to 9 eV, the mean ε₂, smoothed by 0.1 eV, has peaks of 8.5 at 2.7 eV, 7.9 at 4.0 eV and 4.5 at 7.0 eV.", "Light of 589 nm lies above the direct gap, so the index there is the real part of a complex one, which we haven't tested and which can change fast with the wavelength. The mean index rises by 0.3605 from 656 to 486 nm, for an Abbe number of 6.0, which doesn't count, since the crystal absorbs at or near those wavelengths.", "Sunlight (AM1.5G) offers 28.0 mA/cm² above the band gap of 1.53 eV, of which a film 500 nm thick on a mirror, with no reflection at its front, absorbs 21.2 by direct transitions. With only the radiative loss of a perfect absorber with that gap, a film's efficiency would be 23.9%.", "Without the coupling, by the same functional and shift, absorption would reach 1 per μm at 2.11 eV, which is 0.23 eV above its band gap of 1.88 eV; the spread between polarisations would be 0.59 eV; the index at 589 nm would be 2.91; a film's efficiency would be 17.0%."]}, "run_times": {"this_property": ["r²SCAN single point, 2 runs (10 atoms): 9 s (135 k-points) and 10 s (40 k-points) on 4 vCPUs.", "r²SCAN single point with band energies, 2 runs (10 atoms, 40 k-points): 11 s (bands at 44 k-points) and 13 s (bands at 15 k-points) on 4 vCPUs.", "HSE06 single point with band energies (10 atoms, 48 k-points, bands at 4 k-points): 26 s on 16 vCPUs (Intel Xeon).", "r²SCAN+SOC single point with band energies (10 atoms, 40 k-points, with a search for the band edges over many further k-points): 14 s on 16 vCPUs (Intel Xeon).", "r²SCAN+SOC single point with independent-particle optics (10 atoms, 80 k-points, 2,160-point k-mesh for the optics, 224 bands): 8.9 min on 16 vCPUs (Intel Xeon).", "r²SCAN single point with independent-particle optics (10 atoms, 80 k-points, 2,160-point k-mesh for the optics, 112 bands): 54 s on 16 vCPUs (Intel Xeon).", "r²SCAN single point with independent-particle optics (10 atoms, 60 k-points, 30-point k-mesh for the optics, 112 bands, k·p interpolation between the k-points): 58 s on 4 vCPUs (Intel Xeon).", "Together these used 2.9 vCPU-hours."]}}